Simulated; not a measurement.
{"formula": "Ba3Pb2Cl10", "space_group": "R-3m", "property": "refractive index and optical absorption", "method": {"name": "r²SCAN+rVV10 by independent particles, moved to HSE06's gap, without excitons, local fields, phonons or spin–orbit coupling", "program": "dft", "known_error": "In our tests on 54 crystals with direct gaps over 1.2 eV, it missed the refractive index measured below the gap by 3% on average, while Abbe numbers were about a quarter too high, and absorption near the edge was often only half the measured."}, "notes": ["If p, d or f levels of Pb form a band edge, spin–orbit coupling mixes them, which can brighten a weak or forbidden transition, though not one that parity forbids.", "The onsets share the error of HSE06's gap. In our tests on ten halides of Tl or Pb, HSE06 without spin–orbit coupling missed the measured gap by 0.3 eV on average, either way.", "In our tests on five halides of Tl or Pb, HSE06's gap with the coupling was 0.4 to 1.0 eV narrower than the measured one.", "Coordinates of k are in the reciprocal axes of the conventional cell.", "The remaining notes are on the crystal's structure and ground state.", "Without spin–orbit coupling, the gap in r²SCAN+rVV10 of a halide of Tl or Pb is typically about 10% too narrow.", "With spin–orbit coupling a gap in r²SCAN+rVV10 is usually too narrow, so it needn't be nearer the real one than the gap without."], "caution": "Some of these results are doubtful; see the notes after them.", "structure": {"cell": {"a": 5.076, "c": 61.628}, "sites": [["Ba", "3a", 0, 0, 0], ["Ba", "6c", 0, 0, 0.4028], ["Pb", "6c", 0, 0, 0.1978], ["Cl", "6c", 0, 0, 0.0516], ["Cl", "6c", 0, 0, 0.1502], ["Cl", "6c", 0, 0, 0.2462], ["Cl", "6c", 0, 0, 0.3512], ["Cl", "6c", 0, 0, 0.4542]], "relaxed_in": "r²SCAN+rVV10", "starting_structure": "a calculated one, made by putting other elements into a structure from the Materials Project or the Crystallography Open Database and relaxing it with the learned potential PET-OMat"}, "values": {"refractive_index_at_long_wavelengths": 1.86, "electronic_permittivity": 3.48, "refractive_index_at_589_nm": 1.91, "birefringence_at_long_wavelengths": 0.003, "birefringence_at_589_nm": 0.002, "abbe_number": 29, "onset_of_direct_absorption_at_1_per_μm_eV": 5.07, "onset_above_band_gap_eV": 0.13, "onset_of_direct_absorption_at_10_per_μm_eV": 5.34, "direct_absorption_at_589_nm_per_μm": 0, "efficiency_of_an_ideal_solar_cell_0.5_μm_thick_by_direct_absorption_percent": 0.0}, "ground_state": {"method": "r²SCAN+rVV10", "program": "dft", "energy_above_hull_meV_per_atom": 27, "magnetic_order": "none"}, "notes_on_the_results": {"notes": ["Every transition is moved up by 0.61 eV, which makes the least direct gap 5.07 eV, as in HSE06. The band gap in HSE06 is 4.95 eV, and without phonons nothing is absorbed between the two.", "The transition across r²SCAN+rVV10's least direct gap, at a point near k = (0, 0.37, 0.52), is weak: its Kane energy 2|p|²/m is 0.31 eV, as a mean over polarisations (0.46 across c and 0.00 along c). The first transition at that point whose mean Kane energy is 1 eV or more lies 0.39 eV higher.", "The polarisations' onsets lie close together: their spread, from where one reaches 1 per μm to where all do, is 0.08 eV.", "Up to 12 eV, the mean ε₂, smoothed by 0.1 eV, has peaks of 4.4 at 6.8 eV, 4.0 at 8.9 eV and 3.1 at 11.2 eV.", "Spin–orbit coupling, which is left out, narrows the least direct gap by 0.92 eV, and may move the onsets by as much."]}, "run_times": {"this_property": ["HSE06 single point with band energies (15 atoms, 16 k-points, bands at 4 k-points): 18 s on 16 vCPUs (AMD EPYC).", "r²SCAN+rVV10 single point with independent-particle optics (15 atoms, 49 k-points, 160 bands, k·p interpolation between the k-points): 3.3 min on 4 vCPUs (Intel Xeon).", "r²SCAN+rVV10 single point with independent-particle optics (15 atoms, 49 k-points, 1 k-point for the optics, 54 empty bands): 30 s on 4 vCPUs (AMD EPYC).", "Together these used 20 vCPU-minutes."]}}